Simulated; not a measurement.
{"formula": "AuAsO4", "space_group": "C2/c", "property": "surface energy and band edges", "of": {"face": "(0 2 1)", "terminations": ["half a plane of O, with O at 0.97 Å, As at 1.38 Å, half a plane of O at 2.13 Å and O at 2.31 Å beneath it as cut", "half a plane of O, with O at 0.97 Å, Au at 1.06 Å, As at 1.38 Å, half a plane of O at 2.13 Å and O at 2.31 Å beneath it as cut"]}, "method": {"name": "r²SCAN on a slab", "program": "dft"}, "notes": ["The cut isn't flat, but goes round some atoms.", "The cut breaks 6.0 Au–O (1.98 to 1.99 Å) bonds per nm², for the two new faces together.", "The slab's two sides differ, so its energy and stress are their means, and any pair of numbers is in the order of the terminations.", "The slab is bare and stoichiometric. A learned potential (PET-OMat) chose its cut.", "The values leave out spin–orbit coupling.", "The remaining notes are on the crystal's structure and ground state.", "In our tests on compounds of Rh, Ir, Pd, Pt or Au with oxygen or a halogen, the gap in r²SCAN was typically 30 to 50% narrower than HSE06's, which may itself be too wide."], "caution": "Some of these results are doubtful; see the notes after them.", "values": {"mean_surface_energy_J_per_m2": null, "ionisation_energy_eV": null, "electron_affinity_eV": null}, "structure": {"cell": {"a": 8.031, "b": 5.879, "c": 7.849, "beta": 96.33}, "sites": [["Au", "4c", 0.25, 0.25, 0], ["As", "4e", 0, 0.0658, 0.25], ["O", "8f", 0.0212, 0.2291, 0.0743], ["O", "8f", 0.1808, 0.0861, 0.7826]], "relaxed_in": "r²SCAN", "starting_structure": "a calculated one from the Materials Project", "slab": {"atoms": 72, "thickness_A": 16.5, "surface_cell": {"a": 8.03, "b": 8.91, "gamma": 69.3}}}, "ground_state": {"method": "r²SCAN", "program": "dft", "energy_above_hull_meV_per_atom": 0, "magnetic_order": "none"}, "notes_on_the_results": {"notes": ["As cut, the slab has an electric field inside, from a polar cut or from charge that passes between its sides, and it wasn't relaxed. Another termination of this face needn't have one. Such a field tilts a slab's levels, and makes its energy depend on its thickness. So its figures are unreliable, and none is given as a value."], "on_the_method": {"known_error": "None applies, since it gives no value."}}, "run_times": {"this_property": ["The learned potential PET-OMat, first guess at the structure, which DFT may not use (12 atoms): 11 s on 4 vCPUs (AMD EPYC).", "The learned potential PET-OMat, screening and relaxations of candidate slabs, 3 runs (at most 128 atoms): from 2.0 min (1 face) to 13 min (14 faces) on 16 vCPUs, summing to 18 min.", "r²SCAN relaxation in a fixed cell, 7 runs (cell with vacuum): from 19 s (36 atoms, 8 k-points, 5 steps) to 10 min (144 atoms, 15 k-points, 10 steps) on 16 vCPUs (AMD EPYC), summing to 19 min.", "r²SCAN single point, 13 runs: from 15 s (36 atoms, 6 k-points, cell with vacuum) to 5.3 min (72 atoms, 49 k-points, cell with vacuum) on 16 vCPUs (AMD EPYC), summing to 20 min.", "r²SCAN single point, 3 runs (12 atoms): from 8 s (72 k-points) to 11 s (81 k-points) on 4 vCPUs (AMD EPYC), summing to 30 s.", "r²SCAN single point with band energies, 3 runs (cell with vacuum): from 55 s (60 atoms, 15 k-points, bands at 29 k-points) to 9.0 min (144 atoms, 28 k-points, bands at 17 k-points) on 16 vCPUs (AMD EPYC), summing to 11 min.", "r²SCAN single point with band energies (12 atoms, 48 k-points, bands at 1 k-point): 8 s on 4 vCPUs (AMD EPYC).", "HSE06 single point with band energies (12 atoms, 48 k-points, bands at 3 k-points): 28 s on 16 vCPUs (AMD EPYC).", "HSE06 single point, 2 runs (6 k-points, cell with vacuum): 11 min (36 atoms) and 22 min (48 atoms) on 16 vCPUs (AMD EPYC).", "HSE06 single point (96 atoms, 6 k-points, cell with vacuum): 2.6 h on 32 vCPUs (AMD EPYC).", "Together these used 110 vCPU-hours.", "These runs were for 4 cuts of its faces together."]}}